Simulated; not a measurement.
{"formula": "Sc2ZrCu3", "space_group": "P4/mmm", "property": "altermagnetism and spin splitting", "method": {"name": "r²SCAN", "program": "dft", "known_error": "Its classing of a given order agreed with a second analysis for all 137 antiferromagnets in our tests, so it is as sure as the calculated order and structure."}, "notes": ["The remaining notes are on the crystal's structure and ground state.", "r²SCAN can give a metal moments that are too large, or that the real one lacks, and can choose the wrong order."], "caution": "The crystal's structure or ground state is in some doubt; see the notes after the results.", "structure": {"cell": {"a": 3.229, "c": 9.819}, "sites": [["Sc", "2g", 0, 0, 0.3353], ["Zr", "1a", 0, 0, 0], ["Cu", "1d", 0.5, 0.5, 0.5], ["Cu", "2h", 0.5, 0.5, 0.1719]], "relaxed_in": "r²SCAN", "starting_structure": "a calculated one from the Alexandria database"}, "values": {"is_altermagnet": false, "largest_spin_moment_within_a_sphere_μB": 0.4}, "ground_state": {"method": "r²SCAN", "program": "dft", "energy_above_hull_meV_per_atom": 23, "magnetic_order": "antiferromagnetic", "kind_of_order_is_decided_in_this_method": false}, "notes_on_the_results": {"notes": ["In the calculated order, spins are parallel out to 9.69 Å, and opposed in all of the Zr–Zr pairs at 9.82 Å and in none at 10.21 Å. The real crystal's pattern can be another.", "It isn't an altermagnet, since a translation takes one spin's atoms to the other's, which makes the two spins' bands the same at every k-point. None of the orders that were searched is one.", "The remaining notes are on the crystal's structure and ground state.", "The magnetic order is undecided, since the lowest states are too close to rank with confidence."]}}